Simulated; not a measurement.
{"formula": "MgPd7", "space_group": "Fm-3m", "property": "Bader charges", "method": {"name": "r²SCAN, with Bader's analysis of the density", "program": "our DFT code", "known_error": "In our tests on over 100 crystals, our DFT code's and VASP's mean charges of an element differed by 0.01 e in the median, and by about 0.3 e at most, in perchlorates, where our DFT code's match a calculation with all the electrons."}, "notes": ["Sites are numbered by element in the order of the structure's list, and are given only where an element's atoms differ by 0.05 e or more.", "A Bader charge is not an oxidation state: in a salt it's usually smaller, and in an alloy it also counts how the atoms share the space.", "Our own script averages the atoms' charges, and gives any maximum of the density on a bond between two like atoms of a non-metal or metalloid to those atoms.", "Electrons between the atoms, as in an electride, count as an atom's unless the density has a maximum there."], "values": {"mean_charges_e": {"Mg": 1.63, "Pd": -0.23}, "charges_of_unlike_sites_e": {"Pd1": -0.03, "Pd2": -0.27}, "mean_basin_volumes_Å3": {"Mg": 5.3, "Pd": 16.4}}, "structure": {"cell": {"a": 7.829}, "sites": [["Mg", "4a", 0, 0, 0], ["Pd", "4b", 0.5, 0.5, 0.5], ["Pd", "24d", 0, 0.25, 0.25]], "relaxed_in": "r²SCAN", "starting_structure": "a calculated one from the Open Quantum Materials Database"}, "ground_state": {"method": "r²SCAN", "program": "our DFT code", "energy_above_hull_meV_per_atom": 0, "magnetic_order": "none"}, "run_times": {"this_property": ["Our DFT code, r²SCAN single point with Bader charges (8 atoms, 9×9×9 k-mesh, spin-polarised): 63 s on 4 vCPUs (AMD EPYC)."]}}